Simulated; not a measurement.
{"formula": "Cr2RhTe4", "space_group": "Fdd2", "property": "plasma frequency and Fermi velocity", "method": {"name": "r²SCAN", "program": "The DFT code and BoltzTraP2 26.3.1", "known_error": "In our tests on 28 metals, its plasma frequencies missed the measured ones by 13% in the median and were mostly too high, most of all in the magnets Fe and FeSn, at 1.7 and 2.6 times the measured."}, "notes": ["BoltzTraP2 interpolated the bands from 2197 irreducible k-points. The sums over the Fermi surface are at 300 K, without spin–orbit coupling. The plasma frequency is Drude's, unscreened. All electrons are taken to have one mean free path λ, which isn't calculated. Correlations that make electrons heavier are left out.", "These are the figures of the magnetic order that is given, and can change much with that order.", "The remaining notes are on the crystal's structure and ground state.", "r²SCAN can give a metal moments that are too large, or that the real one lacks, and can choose the wrong order."], "structure": {"cell": {"a": 11.908, "b": 13.962, "c": 8.101}, "sites": [["Cr", "16b", 0.011, 0.243, 0], ["Rh", "8a", 0, 0, 0.2318], ["Te", "16b", 0.1198, 0.0869, 0.4951], ["Te", "16b", 0.1206, 0.3294, 0.2566]], "relaxed_in": "r²SCAN", "starting_structure": "a calculated one from the Alexandria database"}, "values": {"plasma_frequency_eV": 1.5, "rms_fermi_velocity_1e5_m_per_s": 2.45, "resistivity_times_mean_free_path_1e-16_ohm_m2": 58.5, "lowest_plasma_frequency_eV": 1.2, "highest_plasma_frequency_eV": 1.66, "resistivity_times_mean_free_path_along_best_axis_1e-16_ohm_m2": 51.2, "resistivity_times_mean_free_path_along_worst_axis_1e-16_ohm_m2": 81.7, "spin_polarisation_of_current_percent": 90}, "ground_state": {"method": "r²SCAN", "program": "dft", "energy_above_hull_meV_per_atom": 57, "magnetic_order": "ferromagnetic"}, "notes_on_the_results": {"notes": ["The plasma frequency is 1.66 eV along b, 1.61 along a and 1.20 along c, with a root mean square of 1.50.", "The resistivity times λ is 51.2 × 10⁻¹⁶ Ω m² along a, 51.4 along b and 81.7 along c, with a harmonic mean of 58.5.", "The mean plasma frequency is 1.47 eV for the majority spin and 0.34 eV for the minority spin, which add in squares. In these sums the two spins have 0.34 and 0.01 states per eV and atom, with root-mean-square velocities of 2.41 and 4.39 × 10⁵ m/s. With one relaxation time, the current's spin polarisation is 90%, in favour of the majority spin."]}, "run_times": {"this_property": ["r²SCAN single point with band energies, 15 runs (14 atoms, 288 k-points, spin-polarised): from 83 s (bands at 51 k-points) to 4.0 min (bands at 320 k-points) on 16 vCPUs (Intel Xeon), summing to 44 min.", "BoltzTraP2, band interpolation and Boltzmann transport, 5 runs (14 atoms, 13 bands): from 3 s (51 irreducible k-points) to 32 s (2,197 irreducible k-points) on 4 vCPUs (AMD EPYC), summing to 50 s.", "Together these used 12 vCPU-hours."]}}